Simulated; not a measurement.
{"formula": "NbRuAs", "space_group": "F-43m", "property": "orbital make-up of the electronic states", "method": {"name": "r²SCAN, with Löwdin's projections of the states", "program": "our DFT code", "known_error": "In our tests on 61 crystals, our DFT code and VASP agreed within 0.05 eV on a centre and 1 point on a share nine times in ten, but another choice of orbitals often changes a share by 10 to 60% of itself, and typically moves a centre by 0.1 eV, or by 0.3 for an early metal's d and 0.7 for a metal's p."}, "notes": ["Our DFT code projects the states on free atoms' orbitals, made orthogonal by Löwdin's method, and our own script averages over energy, so counts and shares are approximate.", "A shell's centre is the mean energy of the middle 80% of its filled states, over all its element's atoms, and its marks are the means around their 10% and 90% points. Its count includes its share of the bonds, so a formally empty shell has one too.", "Energies are from the valence-band top, and states are counted down to −12 eV, or −17 for Nb 4d, As 4s and As 4p. A shell may have gaps between its marks, so its centre is a mean and needn't be a level. Weight in a distant band can pull a mark far out, and the centre too.", "The shares of the highest filled and the lowest empty state are means over any states that are degenerate with them. Those within 0.3 eV can differ, since a flatter band nearby can outweigh that state.", "The rest of the states lies in shells that aren't named, such as most elements' outer s, or in no orbital, as between the atoms. Most metals' empty p shells aren't projected on, so their neighbours' counts and shares take in part of that weight."], "structure": {"cell": {"a": 5.935}, "sites": [["Nb", "4a", 0, 0, 0], ["Ru", "4c", 0.25, 0.25, 0.25], ["As", "4b", 0.5, 0.5, 0.5]], "relaxed_in": "r²SCAN", "starting_structure": "a calculated one from the Alexandria database"}, "values": {"filled_shells": {"Nb 4d": {"electrons_per_atom": 4.1, "centre_eV": -2.33, "lower_mark_eV": -5.7, "upper_mark_eV": -0.7}, "Ru 4d": {"electrons_per_atom": 7.4, "centre_eV": -2.59, "lower_mark_eV": -4.9, "upper_mark_eV": -1.0}, "As 4s": {"electrons_per_atom": 1.5, "centre_eV": -11.7, "lower_mark_eV": -12.1, "upper_mark_eV": -8.2}, "As 4p": {"electrons_per_atom": 3.6, "centre_eV": -3.93, "lower_mark_eV": -5.5, "upper_mark_eV": -0.9}}, "shares_within_0.3_eV_of_the_valence_band_top_percent": {"Ru 4d": 52, "Nb 4d": 27, "As 4p": 15, "the rest": 6}, "shares_within_0.3_eV_of_the_conduction_band_bottom_percent": {"Nb 4d": 92, "As 4p": 3, "Ru 4d": 3, "the rest": 2}, "shares_of_the_highest_filled_state_percent": {"Ru 4d": 56, "Nb 4d": 24, "As 4p": 14, "the rest": 6}, "shares_of_the_lowest_empty_state_percent": {"Nb 4d": 98, "the rest": 2}}, "ground_state": {"method": "r²SCAN", "program": "our DFT code", "energy_above_hull_meV_per_atom": 0, "magnetic_order": "none"}, "notes_on_the_results": {"notes": ["The remaining notes are on the crystal's structure and ground state.", "At its size, the gap in r²SCAN is typically 20 to 40% too narrow, by our tests, and can be under half the real one."]}, "run_times": {"this_property": ["Our DFT code, r²SCAN single point with density of states (3 atoms, 9×9×9 k-mesh, 16×16×16 k-mesh for the density of states): 10 s on 4 vCPUs (AMD EPYC)."]}}